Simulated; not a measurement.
{"formula": "Mg2NiRh5B2", "space_group": "P4/mbm", "property": "dilute substitutional solute", "of": {"solute": "Al"}, "method": {"name": "r²SCAN supercell, relaxed in a fixed cell and corrected for its strain", "program": "dft", "known_error": "In pure non-magnetic metals, plain r²SCAN missed 22 measured heats of solution by 0.13 eV on average and up to 0.5, 32 changes of volume by 0.6 Å³ and up to 3.8, with transition metals' the worst, and 18 bindings with a vacancy by 0.07 eV and up to 0.2, and all three heats at saturation were 0.3 to 0.7 eV too high; no compound was checked; no magnet was checked in this functional."}, "notes": ["An element's sites are numbered in the order in which the structure lists them.", "The remaining notes are on the crystal's structure and ground state.", "r²SCAN can give a metal moments that are too large, or that the real one lacks, and can choose the wrong order."], "structure": {"cell": {"a": 9.284, "c": 2.889}, "sites": [["Mg", "4g", 0.1763, 0.6763, 0], ["Ni", "2a", 0, 0, 0], ["Rh", "2c", 0, 0.5, 0.5], ["Rh", "8j", 0.0708, 0.2142, 0.5], ["B", "4g", 0.3728, 0.8728, 0]], "relaxed_in": "r²SCAN", "starting_structure": "a calculated one from the Materials Cloud three-dimensional crystals database, as copied in the data set Massive Atomic Diversity"}, "values": {"replaces": "Ni", "heat_of_solution_from_its_element_eV": -3.09, "chemical_potential_of_the_replaced_atom_for_that_heat_from_its_element_eV": -0.33, "heat_of_solution_at_saturation_eV": -0.12, "change_of_volume_Å3_per_solute_atom": 2.3}, "ground_state": {"method": "r²SCAN", "program": "dft", "energy_above_hull_meV_per_atom": 0, "magnetic_order": "ferromagnetic"}, "notes_on_the_results": {"notes": ["One atom of Al took the place of one of Ni or Mg or B or Rh in a ferromagnetic supercell of 80 atoms that repeats every 10.9 Å, and the atoms were relaxed in the fixed cell. Each of five unlike sites was calculated.", "Its heat of solution on Ni is −3.09 eV, counted from fcc Al (space group Fm-3m), so dissolving it gives off heat. That is for the growth of the host that favours the solute most, with a chemical potential, counted from the element at 0 K, of −0.33 eV for Ni, in equilibrium with elemental Rh, solid Mg₂Rh₅B₃ (structure by analogy) and solid Mg₃Rh₅B₂ from the Materials Project. The heat would be −1.93 eV on Mg, −0.46 eV on B, −0.38 eV on Rh2 and 0.36 eV on Rh1, in the growth that favours each. So those differences needn't be site preferences. The Al prefers the site of Ni to that of Mg by 1.32 eV where the host is grown poorest in Ni or B or Rh, and the site of Ni to that of Mg by 0.84 eV where it is poorest in Mg. At saturation the heat on Ni is −0.12 eV, with chemical potentials, counted from the elements at 0 K, of −2.64 eV for Al and 0.00 eV for Ni, in equilibrium with solid Mg₂Rh₅AlB₂ from Alexandria. That heat depends on how stable solid Mg₂Rh₅AlB₂ really is, for which only a predicted structure was used. With little or no cost even then, it may dissolve far beyond the dilute limit, or form a compound that isn't listed.", "With the Al on Ni, relaxing moves the nearest atoms: 8 Rh by 0.01 Å outwards; 2 Ni by 0.03 Å outwards. The Al stays on the site, and as nearest neighbours has 8 Rh at 2.55 Å and 2 Ni at 2.92 Å. By the cell's stress and the host's bulk modulus, each atom of Al would swell the crystal by 2.3 Å³, or 18% of a mean atom's volume. The Al has next to no moment. It changes the crystal's net moment by −2.22 μB.", "On Mg the Al would change the volume by −1.7 Å³, and has 3 B at 2.57 to 2.91 Å, 10 Rh at 2.70 to 2.86 Å and 2 Mg at 2.89 Å. On B it would change the volume by +11.2 Å³, and has 6 Rh at 2.31 to 2.34 Å and 1 Mg at 2.63 Å. On Rh2 it would change the volume by +1.8 Å³, and has 2 B at 2.35 Å, 2 Ni at 2.42 Å and 2 Rh at 2.69 to 2.75 Å. On Rh1 it would change the volume by +3.9 Å³, and has 4 B at 2.32 Å and 4 Rh at 2.57 Å.", "No site between the atoms was calculated. Each cell was relaxed again after the Al had been pushed 0.3 Å off its place, so that no symmetry could hold it. That lowered the cell's energy by 0.03 eV for the lone Al on Ni and 0.05 eV for the lone Al on Rh1, and the results above are for those forms. A lower form may still have been missed. Zero-point motion and the entropy of vibrations are left out."]}, "run_times": {"this_property": ["Choice of a supercell: 2 s on 16 vCPUs (Intel Xeon).", "r²SCAN single point, 8 runs (spin-polarised): from 32 s (20 atoms, 768 k-points) to 17 min (80 atoms, 192 k-points) on 16 vCPUs (AMD EPYC), summing to 47 min.", "r²SCAN single point, 4 runs (80 atoms, 192 k-points, spin-polarised): 12 to 40 min each on 32 vCPUs, summing to 1.9 h.", "r²SCAN relaxation in a fixed cell, 19 runs (80 atoms, 3×3×3 k-mesh, spin-polarised): from 80 s (4 steps) to 14 min (5 steps) on 16 vCPUs (AMD EPYC), summing to 2.2 h.", "Together these used 110 vCPU-hours.", "Its runs, timed or not, include those on the perfect crystal, but not any shared ones behind its elements' energies and its competing phases."]}}